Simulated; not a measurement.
{"formula": "Mn2Fe3Ga3", "space_group": "Pmmm", "property": "magnetocrystalline anisotropy and orbital moments", "method": {"name": "r²SCAN with spin–orbit coupling, in the projected form, by second variation, summed by tetrahedra", "program": "dft", "known_error": "On 20 ferromagnetic metals in our tests, given their measured structures and orders, it had the measured easy direction for 16 and the anisotropy constant within a factor of two for 10, but another order can reverse its sign. r²SCAN has no unique form for spins that can tilt. On 60 random magnets with small cells, in the DFT code but with smearing, older PAW data and coarser k-meshes, the spin–orbit part in its multicollinear form, which we trust less, differed from the projected form's by a median of 21%, and had the other sign for 6. In the projected form, second variation came within 10% of self-consistent runs for 56 of the 58 of those that had both."}, "notes": ["The anisotropy field is 2K/M, the magnetic hardness is √(K/μ₀M²), and the bound on the energy product is for a coercivity as large as that field.", "The anisotropy is for 0 K, and includes the dipolar energy. We haven't tested the orbital moments against measurements.", "An element's sites are numbered as they come in the structure.", "The remaining notes are on the crystal's structure and ground state.", "r²SCAN puts the magnetic metals Cr, Fe and Co too low in energy beside many of their compounds, so one that has been made can seem unstable, most of all where that element is among its competing phases.", "r²SCAN can give a metal moments that are too large, or that the real one lacks, and can choose the wrong order."], "values": {"anisotropy_constant_MJ_per_m3": 0.91, "anisotropy_energy_meV_per_magnetic_atom": 0.12, "easy_axis": "a", "direction_is_clear_of_the_k_point_error": true, "anisotropy_field_T": 1.5, "magnetic_hardness_parameter": 0.71, "bound_on_the_energy_product_kJ_per_m3": 458, "spin_magnetisation_T": 1.52, "orbital_moments_μB": {"spins along a": {"Mn": 0.016, "Fe1": 0.049, "Fe2": 0.052, "Fe3": 0.052, "Ga1": 0.0}, "spins along b": {"Mn": 0.018, "Fe1": 0.055, "Fe2": 0.045, "Fe3": 0.056, "Ga1": -0.003}}}, "structure": {"cell": {"a": 3.697, "b": 3.632, "c": 7.712}, "sites": [["Mn", "2q", 0, 0, 0.2509], ["Fe", "1b", 0.5, 0, 0], ["Fe", "1e", 0, 0.5, 0], ["Fe", "1g", 0, 0.5, 0.5], ["Ga", "1d", 0.5, 0, 0.5], ["Ga", "2t", 0.5, 0.5, 0.2375]], "relaxed_in": "r²SCAN", "starting_structure": "a calculated one from the Alexandria database"}, "ground_state": {"method": "r²SCAN", "program": "dft", "energy_above_hull_meV_per_atom": 47, "magnetic_order": "ferromagnetic"}, "notes_on_the_results": {"notes": ["Spin–orbit coupling is added to the collinear state by second variation. In r²SCAN the spin moments within atomic spheres are Mn 3.16, Fe1 2.71, Fe2 2.62, Fe3 2.54, Ga1 −0.10, Ga2 −0.14 μB. The magnetic atoms are taken to be those of Mn, Fe1, Fe2 and Fe3.", "The easiest direction is a. Spins along b cost 0.118 meV per magnetic atom more, and along c, the hardest, 0.121. The barrier between the first two is K = 0.91 MJ/m³, to within about 0.02 from the k-points and how they are summed.", "In meV per magnetic atom, the energy along b less that along a is made of +0.136 from spin–orbit coupling in second variation with smearing, +0.004 from removing the smearing and −0.022 from the dipolar fields between the atoms (without a sample's shape). Half the change in each element's spin–orbit energy is Mn +0.031, Fe +0.087, Ga +0.016. That splits what two elements cause together equally between them, and would add up to the first part if second order were exact.", "Orbital moments are means over a site's atoms, projected on orthogonalised (Löwdin) atomic orbitals, in second variation, and positive where parallel to the atom's spin.", "The dipolar part is summed over the spin density of the run without spin–orbit coupling. It leaves out each atom's field on itself, taking an atom to be all the points that lie nearest to it. With touching spheres as the atoms, it would be −0.021 meV per magnetic atom, in place of −0.022.", "In its projected form, r²SCAN sees the spin density only along the direction that is being tested, so a tilt of the spins away from that direction has no exchange field.", "The finest k-mesh has 3,920 points. The directions' energies are summed on it by tetrahedra, which have no smearing but converge more slowly with the k-mesh. The density, the spin and orbital moments and the elements' shares have a Gaussian smearing of 0.1 eV. The PAW data and the cutoff, of 561 eV, are the defaults of the DFT code."]}, "run_times": {"this_property": ["r²SCAN single point (8 atoms, 490 k-points, spin-polarised): 30 s on 4 vCPUs (Intel Xeon).", "NumPy and SciPy, dipolar sum over the spin density: 3 s on 4 vCPUs (Intel Xeon).", "r²SCAN single point with force-theorem magnetic anisotropy, continued from the converged state (8 atoms, 490 k-points, 3,920-point k-mesh for the non-self-consistent bands, spin-polarised): 4.7 min on 4 vCPUs (Intel Xeon).", "Together these used 21 vCPU-minutes."]}}